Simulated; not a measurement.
{"formula": "K2Mn(SO4)2·4H2O", "space_group": "P-1", "property": "electric field gradients and quadrupole couplings", "method": {"name": "r²SCAN+U (U = 1.7 eV on Mn)", "program": "dft", "known_error": "In our tests on 74 crystals, none a known magnet or with a U, 83 quadrupole couplings lay typically 10% from the measured ones, but small ones can be far off, and in four salts with nearly degenerate d orbitals Fe's Mössbauer splittings were mostly 1.6 to 3 times too large."}, "notes": ["The gradients are for atoms at rest. Vzz is the tensor's principal value of largest size. A coupling is the size of eQVzz/h, for the isotope's tabulated quadrupole moment Q (Stone, IAEA, INDC(NDS)-0833, 2021). A site's number counts its element's sites in the structure's order.", "The gradients are those of the magnetic state, whose order, uneven filling of the orbitals or slight distortion can give a site a gradient or an asymmetry that the structure's symmetry forbids. Where it makes a site's atoms differ, the largest is given. An NQR line leaves out the hyperfine field of that order, which would split it.", "Our tests had no ²H. Where water or a CH₃, NH₃ or NH₄ group turns, a measured coupling is an average, and can be far smaller.", "The remaining notes are on the crystal's structure and ground state.", "In our tests on oxides of divalent Mn or Ni, the gap in r²SCAN with a U was mostly too narrow, by up to 1.8 eV.", "r²SCAN+U can choose the wrong magnetic order, or give one to a crystal that really has none."], "caution": "Some of these results are doubtful; see the notes after them.", "values": {"sites": {"K1": {"Vzz_1e21_V_per_m2": 1.08, "asymmetry": 0.49, "isotope": "39K", "quadrupole_coupling_size_MHz": 1.58, "highest_NQR_line_MHz": 0.819}, "K2": {"Vzz_1e21_V_per_m2": -1.43, "asymmetry": 0.27, "isotope": "39K", "quadrupole_coupling_size_MHz": 2.09, "highest_NQR_line_MHz": 1.06}, "Mn1": {"Vzz_1e21_V_per_m2": -1.58, "asymmetry": 0.98, "isotope": "55Mn", "quadrupole_coupling_size_MHz": 12.6, "highest_NQR_line_MHz": 3.34}, "Mn2": {"Vzz_1e21_V_per_m2": 1.58, "asymmetry": 0.64, "Vzz_axis": "at 57° to its shortest bond (to O)", "isotope": "55Mn", "quadrupole_coupling_size_MHz": 12.6, "highest_NQR_line_MHz": 3.54}, "H1": {"Vzz_1e21_V_per_m2": 3.23, "asymmetry": 0.13, "isotope": "2H", "quadrupole_coupling_size_MHz": 0.223, "highest_NQR_line_MHz": 0.175}, "H2": {"Vzz_1e21_V_per_m2": 3.24, "asymmetry": 0.12, "isotope": "2H", "quadrupole_coupling_size_MHz": 0.224, "highest_NQR_line_MHz": 0.175}, "H3": {"Vzz_1e21_V_per_m2": 3.34, "asymmetry": 0.13, "isotope": "2H", "quadrupole_coupling_size_MHz": 0.231, "highest_NQR_line_MHz": 0.18}, "H4": {"Vzz_1e21_V_per_m2": 3.12, "asymmetry": 0.13, "isotope": "2H", "quadrupole_coupling_size_MHz": 0.216, "highest_NQR_line_MHz": 0.169}, "H5": {"Vzz_1e21_V_per_m2": 3.26, "asymmetry": 0.11, "isotope": "2H", "quadrupole_coupling_size_MHz": 0.225, "highest_NQR_line_MHz": 0.175}, "H6": {"Vzz_1e21_V_per_m2": 3.35, "asymmetry": 0.13, "isotope": "2H", "quadrupole_coupling_size_MHz": 0.231, "highest_NQR_line_MHz": 0.181}, "H7": {"Vzz_1e21_V_per_m2": 3.38, "asymmetry": 0.13, "isotope": "2H", "quadrupole_coupling_size_MHz": 0.233, "highest_NQR_line_MHz": 0.182}, "H8": {"Vzz_1e21_V_per_m2": 3.35, "asymmetry": 0.13, "isotope": "2H", "quadrupole_coupling_size_MHz": 0.232, "highest_NQR_line_MHz": 0.181}, "S1": {"Vzz_1e21_V_per_m2": -1.61, "asymmetry": 0.15, "isotope": "33S", "quadrupole_coupling_size_MHz": 2.71, "highest_NQR_line_MHz": 1.36}, "S2": {"Vzz_1e21_V_per_m2": -0.81, "asymmetry": 0.67, "isotope": "33S", "quadrupole_coupling_size_MHz": 1.36, "highest_NQR_line_MHz": 0.73}, "O1": {"Vzz_1e21_V_per_m2": 13.7, "asymmetry": 0.02, "isotope": "17O", "quadrupole_coupling_size_MHz": 8.46, "highest_NQR_line_MHz": 2.54}, "O2": {"Vzz_1e21_V_per_m2": -12.6, "asymmetry": 0.79, "isotope": "17O", "quadrupole_coupling_size_MHz": 7.78, "highest_NQR_line_MHz": 2.13}, "O3": {"Vzz_1e21_V_per_m2": 13.0, "asymmetry": 0.01, "isotope": "17O", "quadrupole_coupling_size_MHz": 8.06, "highest_NQR_line_MHz": 2.42}, "O4": {"Vzz_1e21_V_per_m2": 14.2, "asymmetry": 0.06, "isotope": "17O", "quadrupole_coupling_size_MHz": 8.8, "highest_NQR_line_MHz": 2.64}, "O5": {"Vzz_1e21_V_per_m2": 13.7, "asymmetry": 0.02, "isotope": "17O", "quadrupole_coupling_size_MHz": 8.47, "highest_NQR_line_MHz": 2.54}, "O6": {"Vzz_1e21_V_per_m2": -12.6, "asymmetry": 0.76, "isotope": "17O", "quadrupole_coupling_size_MHz": 7.82, "highest_NQR_line_MHz": 2.15}, "O7": {"Vzz_1e21_V_per_m2": -13.4, "asymmetry": 0.72, "isotope": "17O", "quadrupole_coupling_size_MHz": 8.3, "highest_NQR_line_MHz": 2.3}, "O8": {"Vzz_1e21_V_per_m2": 13.7, "asymmetry": 0.1, "isotope": "17O", "quadrupole_coupling_size_MHz": 8.47, "highest_NQR_line_MHz": 2.54}, "O9": {"Vzz_1e21_V_per_m2": 13.3, "asymmetry": 0.06, "isotope": "17O", "quadrupole_coupling_size_MHz": 8.22, "highest_NQR_line_MHz": 2.46}, "O10": {"Vzz_1e21_V_per_m2": 14.3, "asymmetry": 0.03, "isotope": "17O", "quadrupole_coupling_size_MHz": 8.84, "highest_NQR_line_MHz": 2.65}, "O11": {"Vzz_1e21_V_per_m2": 13.7, "asymmetry": 0.11, "isotope": "17O", "quadrupole_coupling_size_MHz": 8.5, "highest_NQR_line_MHz": 2.54}, "O12": {"Vzz_1e21_V_per_m2": -14.1, "asymmetry": 0.67, "isotope": "17O", "quadrupole_coupling_size_MHz": 8.71, "highest_NQR_line_MHz": 2.43}}}, "structure": {"cell": {"a": 7.686, "b": 7.691, "c": 9.876, "alpha": 85.13, "beta": 86.99, "gamma": 77.15}, "sites": [["K", "2i", 0.0803, 0.5849, 0.7665], ["K", "2i", 0.3976, 0.9415, 0.269], ["Mn", "1a", 0, 0, 0], ["Mn", "1h", 0.5, 0.5, 0.5], ["H", "2i", 0.0579, 0.7712, 0.2332], ["H", "2i", 0.1456, 0.7133, 0.4596], ["H", "2i", 0.1739, 0.6771, 0.1151], ["H", "2i", 0.2171, 0.9455, 0.7667], ["H", "2i", 0.2504, 0.8312, 0.5374], ["H", "2i", 0.3217, 0.8342, 0.8869], ["H", "2i", 0.4559, 0.4278, 0.785], ["H", "2i", 0.462, 0.4017, 0.2234], ["S", "2i", 0.2068, 0.2053, 0.5446], ["S", "2i", 0.2918, 0.291, 0.0234], ["O", "2i", 0.0435, 0.2966, 0.6204], ["O", "2i", 0.1316, 0.7943, 0.152], ["O", "2i", 0.1671, 0.1982, 0.4023], ["O", "2i", 0.1725, 0.1669, 0.0675], ["O", "2i", 0.1962, 0.4764, 0.0429], ["O", "2i", 0.2003, 0.877, 0.8537], ["O", "2i", 0.2598, 0.7155, 0.4991], ["O", "2i", 0.27, 0.0205, 0.6089], ["O", "2i", 0.3468, 0.2736, 0.8787], ["O", "2i", 0.3503, 0.3027, 0.558], ["O", "2i", 0.4505, 0.2422, 0.1105], ["O", "2i", 0.4925, 0.4905, 0.2783]], "relaxed_in": "r²SCAN+U (U = 1.7 eV on Mn)", "starting_structure": "a calculated one from the Materials Project"}, "ground_state": {"method": "r²SCAN+U", "program": "dft", "energy_above_hull_meV_per_atom": 1, "magnetic_order": "ferromagnetic", "kind_of_order_is_decided_in_this_method": false}, "notes_on_the_results": {"notes": ["By Löwdin's projections, Mn1's d orbitals hold 5.19 electrons, and dxy + dx²−y² − (dxz + dyz)/2 − dz² is 0.00, with z along the axis of Vzz; Mn2's d orbitals hold 5.18 electrons, and dxy + dx²−y² − (dxz + dyz)/2 − dz² is +0.01, with z along the axis of Vzz. These counts move charge from anions to cations, so they compare only between sites with like neighbours, and to about 0.03 electron. A positive imbalance makes Vzz more positive, but uneven p orbitals, which aren't counted, often outweigh it.", "Where the asymmetry is near 1, Vzz's sign and axis say little.", "The remaining notes are on the crystal's structure and ground state.", "The crystal's relaxation began in space group P1 with 50 atoms in the primitive cell, and ended within 0.03 Å of the higher symmetry of space group P-1.", "The magnetic order is undecided, since the lowest states are too close to rank with confidence.", "The gap depends on the order: in r²SCAN+U and on the same k-points, another state, with opposed spins and no net moment, has a gap that is 0.11 eV wider."]}, "run_times": {"this_property": ["r²SCAN+U single point with electric field gradients (50 atoms, 96 k-points, spin-polarised): 4.8 min on 16 vCPUs (Intel Xeon).", "r²SCAN+U single point (50 atoms, 96 k-points, spin-polarised): 7.8 min on 16 vCPUs (Intel Xeon).", "Together these used 3.4 vCPU-hours."]}}